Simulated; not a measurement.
{"formula": "Na4SnS4", "space_group": "P-42_1c", "property": "orbital make-up of the electronic states", "method": {"name": "r²SCAN, with Löwdin's projections of the states", "program": "our DFT code", "known_error": "In our tests on 61 crystals, our DFT code and VASP agreed within 0.05 eV on a centre and 1 point on a share nine times in ten, but another choice of orbitals often changes a share by 10 to 60% of itself, and typically moves a centre by 0.1 eV, or by 0.3 for an early metal's d and 0.7 for a metal's p."}, "notes": ["Our DFT code projects the states on free atoms' orbitals, made orthogonal by Löwdin's method, and our own script averages over energy, so counts and shares are approximate.", "A shell's centre is the mean energy of the middle 80% of its filled states, over all its element's atoms, and its marks are the means around their 10% and 90% points. Its count includes its share of the bonds, so a formally empty shell has one too.", "Energies are from the valence-band top, and states are counted down to −17 eV. A shell may have gaps between its marks, so its centre is a mean and needn't be a level. Weight in a distant band can pull a mark far out, and the centre too.", "The shares of the highest filled and the lowest empty state are means over any states that are degenerate with them. Those within 0.3 eV can differ, since a flatter band nearby can outweigh that state.", "These states are calculated without spin–orbit coupling, which would split Sn 5p.", "The remaining notes are on the crystal's structure and ground state.", "The gap in r²SCAN is typically 20 to 30% too narrow, by our tests."], "caution": "Some of these results are doubtful; see the notes after them.", "values": {"filled_shells": {"Sn 5s": {"electrons_per_atom": 1.1, "centre_eV": -7.67, "lower_mark_eV": -12.3, "upper_mark_eV": -5.7}, "Sn 5p": {"electrons_per_atom": 2.0, "centre_eV": null, "lower_mark_eV": null, "upper_mark_eV": -2.2}, "S 3p": {"electrons_per_atom": 5.0, "centre_eV": -1.32, "lower_mark_eV": -3.3, "upper_mark_eV": -0.3}}, "shares_within_0.3_eV_of_the_valence_band_top_percent": {"S 3p": 98, "the rest": 2}, "shares_within_0.3_eV_of_the_conduction_band_bottom_percent": {"S 3p": 30, "Sn 5s": 16, "the rest": 53}, "shares_of_the_highest_filled_state_percent": {"S 3p": 99, "the rest": 1}, "shares_of_the_lowest_empty_state_percent": {"S 3p": 23, "Sn 5s": 14, "the rest": 63}}, "structure": {"cell": {"a": 7.827, "c": 6.965}, "sites": [["Na", "8e", 0.0925, 0.303, 0.4702], ["Sn", "2a", 0, 0, 0], ["S", "8e", 0.0943, 0.7605, 0.8107]], "relaxed_in": "r²SCAN", "starting_structure": "a calculated one from the Materials Project"}, "ground_state": {"method": "r²SCAN", "program": "our DFT code", "energy_above_hull_meV_per_atom": 0, "magnetic_order": "none"}, "notes_on_the_results": {"notes": ["Part of Sn 5p lies far down, among the s bands, which pull its lower mark down to −11.3 eV, and can pull its centre too, which comes out at −5.00 eV, so neither is given as a value.", "The rest of the states lies in shells that aren't named, such as most elements' outer s, or in no orbital, as between the atoms. At the conduction-band bottom it is so large that the named shells are a poor description. Most metals' empty p shells aren't projected on, so their neighbours' counts and shares take in part of that weight."]}, "run_times": {"this_property": ["Our DFT code, r²SCAN single point with density of states (18 atoms, 4×4×4 k-mesh, 392-point k-mesh for the density of states): 31 s on 16 vCPUs (AMD EPYC)."]}}